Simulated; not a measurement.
{"formula": "MgV4O10", "space_group": "Pm", "property": "electric field gradients and quadrupole couplings", "method": {"name": "r²SCAN+U (U = 1 eV on V)", "program": "dft", "known_error": "In our tests on 74 crystals, none a known magnet or with a U, 83 quadrupole couplings lay typically 10% from the measured ones, but small ones can be far off, and in four salts with nearly degenerate d orbitals Fe's Mössbauer splittings were mostly 1.6 to 3 times too large."}, "notes": ["The gradients are for atoms at rest. Vzz is the tensor's principal value of largest size. A coupling is the size of eQVzz/h, for the isotope's tabulated quadrupole moment Q (Stone, IAEA, INDC(NDS)-0833, 2021). A site's number counts its element's sites in the structure's order.", "The gradients are those of the magnetic state, whose order, uneven filling of the orbitals or slight distortion can give a site a gradient or an asymmetry that the structure's symmetry forbids. Where it makes a site's atoms differ, the largest is given. An NQR line leaves out the hyperfine field of that order, which would split it.", "The remaining notes are on the crystal's structure and ground state.", "r²SCAN+U can choose the wrong magnetic order, or give one to a crystal that really has none.", "A U can give moments to a compound with one d electron that really has none, as it does the metal SrVO₃, and VO₂, whose ions really pair."], "caution": "Some of these results are doubtful; see the notes after them.", "values": {"sites": {"Mg": {"Vzz_1e21_V_per_m2": 0.88, "asymmetry": 0.49, "isotope": "25Mg", "quadrupole_coupling_size_MHz": 4.22, "highest_NQR_line_MHz": 1.21}, "V1": {"Vzz_1e21_V_per_m2": 7.63, "asymmetry": 0.85, "Vzz_axis": "towards a neighbouring O", "isotope": "51V", "quadrupole_coupling_size_MHz": 9.59, "highest_NQR_line_MHz": 1.89}, "V2": {"Vzz_1e21_V_per_m2": -5.69, "asymmetry": 0.71, "Vzz_axis": "at 17° to its shortest bond (to O)", "isotope": "51V", "quadrupole_coupling_size_MHz": 7.16, "highest_NQR_line_MHz": 1.45}, "V3": {"Vzz_1e21_V_per_m2": 6.51, "asymmetry": 0.49, "Vzz_axis": "along c (towards a neighbouring O)", "isotope": "51V", "quadrupole_coupling_size_MHz": 8.19, "highest_NQR_line_MHz": 1.71}, "V4": {"Vzz_1e21_V_per_m2": -3.99, "asymmetry": 0.13, "Vzz_axis": "at 56° to its shortest bond (to O)", "isotope": "51V", "quadrupole_coupling_size_MHz": 5.01, "highest_NQR_line_MHz": 1.07}, "O1": {"Vzz_1e21_V_per_m2": -6.02, "asymmetry": 0.28, "isotope": "17O", "quadrupole_coupling_size_MHz": 3.72, "highest_NQR_line_MHz": 1.1}, "O2": {"Vzz_1e21_V_per_m2": 2.04, "asymmetry": 0.15, "isotope": "17O", "quadrupole_coupling_size_MHz": 1.26, "highest_NQR_line_MHz": 0.377}, "O3": {"Vzz_1e21_V_per_m2": 4.88, "asymmetry": 0.24, "isotope": "17O", "quadrupole_coupling_size_MHz": 3.02, "highest_NQR_line_MHz": 0.896}, "O4": {"Vzz_1e21_V_per_m2": 1.88, "asymmetry": 0.86, "isotope": "17O", "quadrupole_coupling_size_MHz": 1.16, "highest_NQR_line_MHz": 0.314}, "O5": {"Vzz_1e21_V_per_m2": 1.95, "asymmetry": 0.11, "isotope": "17O", "quadrupole_coupling_size_MHz": 1.21, "highest_NQR_line_MHz": 0.361}, "O6": {"Vzz_1e21_V_per_m2": 2.03, "asymmetry": 0.48, "isotope": "17O", "quadrupole_coupling_size_MHz": 1.25, "highest_NQR_line_MHz": 0.361}, "O7": {"Vzz_1e21_V_per_m2": 3.74, "asymmetry": 0.4, "isotope": "17O", "quadrupole_coupling_size_MHz": 2.32, "highest_NQR_line_MHz": 0.675}, "O8": {"Vzz_1e21_V_per_m2": -2.51, "asymmetry": 0.28, "isotope": "17O", "quadrupole_coupling_size_MHz": 1.56, "highest_NQR_line_MHz": 0.46}, "O9": {"Vzz_1e21_V_per_m2": 5.86, "asymmetry": 0.82, "isotope": "17O", "quadrupole_coupling_size_MHz": 3.63, "highest_NQR_line_MHz": 0.989}, "O10": {"Vzz_1e21_V_per_m2": -2.83, "asymmetry": 0.35, "isotope": "17O", "quadrupole_coupling_size_MHz": 1.75, "highest_NQR_line_MHz": 0.514}}}, "structure": {"cell": {"a": 6.23, "b": 3.655, "c": 7.744, "beta": 91.2}, "sites": [["Mg", "1a", 0, 0, 0], ["V", "1a", 0.1381, 0, 0.3646], ["V", "1a", 0.5628, 0, 0.1705], ["V", "1b", 0.0876, 0.5, 0.6712], ["V", "1b", 0.5373, 0.5, 0.5089], ["O", "1a", 0.0879, 0, 0.6105], ["O", "1a", 0.2874, 0, 0.1353], ["O", "1a", 0.4917, 0, 0.4409], ["O", "1a", 0.6699, 0, 0.9809], ["O", "1a", 0.9048, 0, 0.2538], ["O", "1b", 0.0352, 0.5, 0.8873], ["O", "1b", 0.196, 0.5, 0.4131], ["O", "1b", 0.3989, 0.5, 0.694], ["O", "1b", 0.5856, 0.5, 0.2411], ["O", "1b", 0.7898, 0.5, 0.5773]], "relaxed_in": "r²SCAN+U (U = 1 eV on V)", "starting_structure": "a calculated one from the Materials Project"}, "ground_state": {"method": "r²SCAN+U", "program": "dft", "energy_above_hull_meV_per_atom": 60, "magnetic_order": "antiferromagnetic"}, "notes_on_the_results": {"notes": ["By Löwdin's projections, V1's d orbitals hold 3.23 electrons, and dxy + dx²−y² − (dxz + dyz)/2 − dz² is +0.42, with z along the axis of Vzz; V2's d orbitals hold 3.17 electrons, and dxy + dx²−y² − (dxz + dyz)/2 − dz² is −0.19, with z along the axis of Vzz; V3's d orbitals hold 3.18 electrons, and dxy + dx²−y² − (dxz + dyz)/2 − dz² is +0.52, with z along the axis of Vzz. These counts move charge from anions to cations, so they compare only between sites with like neighbours, and to about 0.03 electron. A positive imbalance makes Vzz more positive, but uneven p orbitals, which aren't counted, often outweigh it.", "Where the asymmetry is near 1, Vzz's sign and axis say little.", "The remaining notes are on the crystal's structure and ground state.", "Another structure of this formula, one from the Materials Project in space group P-1, lies 40 meV per atom below the crystal.", "The electrons with a U may settle in several states, and this is the lowest that a search found in this cell."]}, "run_times": {"this_property": ["r²SCAN+U single point with electric field gradients (30 atoms, 108 k-points, spin-polarised): 78 s on 16 vCPUs (AMD EPYC).", "r²SCAN+U single point (30 atoms, 108 k-points, spin-polarised): 91 s on 16 vCPUs (AMD EPYC).", "Together these used 45 vCPU-minutes."]}}